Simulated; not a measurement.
{"formula": "C7H7Cl2NO2S", "space_group": "P-1", "property": "band gap under pressure", "method": {"name": "r²SCAN+rVV10, from cells of slightly less and more volume with the shape and atoms relaxed, at 0 K", "program": "dft", "known_error": "In our tests of r²SCAN on nine mostly stiff crystals without moments, the gap's dE/d ln V was on average 1.0 eV from the measured one and its dE/dP 7 meV per GPa, though a soft crystal's error per GPa can be many times that."}, "notes": ["Its molecules, chains or layers are only weakly bound to one another, so the modulus, and any slope per GPa, is rough.", "The remaining notes are on the crystal's structure and ground state.", "In a crystal of molecules, the gap in r²SCAN+rVV10 was typically 35 to 45% narrower than by G₀W₀ in our tests."], "values": {"gap_slope_with_pressure_meV_per_GPa": -107, "gap_slope_with_log_volume_eV": 1.3, "least_direct_gap_slope_with_log_volume_eV": 1.04, "hydrostatic_bulk_modulus_GPa": 12.2}, "structure": {"cell": {"a": 5.848, "b": 8.007, "c": 9.909, "alpha": 95.24, "beta": 102.25, "gamma": 88.48}, "sites": [["C", "2i", 0.0098, 0.1818, 0.3384], ["C", "2i", 0.0348, 0.7207, 0.3889], ["C", "2i", 0.1576, 0.3258, 0.5621], ["C", "2i", 0.1827, 0.2783, 0.428], ["C", "2i", 0.1849, 0.8644, 0.6129], ["C", "2i", 0.2064, 0.8174, 0.4779], ["C", "2i", 0.2746, 0.7128, 0.9844], ["H", "2i", 0.0501, 0.6814, 0.2838], ["H", "2i", 0.0355, 0.9861, 0.838], ["H", "2i", 0.3348, 0.3144, 0.3921], ["H", "2i", 0.2891, 0.6286, 0.0662], ["H", "2i", 0.3547, 0.657, 0.9011], ["H", "2i", 0.3584, 0.8555, 0.4426], ["H", "2i", 0.3515, 0.8347, 0.0242], ["O", "2i", 0.1276, 0.168, 0.9763], ["O", "2i", 0.1295, 0.4118, 0.1499], ["N", "2i", 0.0398, 0.1259, 0.2041], ["S", "2i", 0.0263, 0.2565, 0.0833], ["Cl", "2i", 0.3801, 0.4406, 0.6728], ["Cl", "2i", 0.4055, 0.9786, 0.7246]], "relaxed_in": "r²SCAN+rVV10", "starting_structure": "a measured one from the Crystallography Open Database"}, "ground_state": {"method": "r²SCAN+rVV10", "program": "dft", "energy_above_hull_meV_per_atom": 290, "band_gap_eV": 3.78, "magnetic_order": "none"}, "notes_on_the_results": {"notes": ["With 2% less and more volume (steps of 0.02 in ln V), and the shape and atoms relaxed, the pressure changes by +0.27 and −0.22 GPa, which is a bulk modulus of 12.2 GPa. Each 1% of volume changes a by 0.35%, b by 0.48% and c by 0.17%, and the angles too.", "The r²SCAN+rVV10 gap changes by −26 meV when squeezed and by +26 meV when stretched, so dE/d ln V is 1.30 eV and dE/dP is −106.8 meV per GPa.", "The least direct gap changes by −21 meV when squeezed and by +20 meV when stretched, so its dE/d ln V is 1.04 eV and its dE/dP is −84.9 meV per GPa.", "The remaining notes are on the crystal's structure and ground state.", "Its volume ends 6% smaller than in the measured structure from which it began. The calculation leaves out thermal and zero-point expansion."]}, "run_times": {"this_property": ["r²SCAN+rVV10 relaxation in a fixed cell, 11 runs (40 atoms, 90 k-points): from 30 s (1 step) to 2.4 min (11 steps) on 16 vCPUs (Intel Xeon), summing to 14 min.", "r²SCAN+rVV10 single point with band energies, 3 runs (40 atoms, 24 k-points): from 16 s (bands at 52 k-points) to 35 s (bands at 80 k-points) on 16 vCPUs (Intel Xeon), summing to 83 s.", "Together these used 4.0 vCPU-hours."]}}